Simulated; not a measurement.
{"formula": "BeVF4", "space_group": "Cmcm", "property": "refractive index and optical absorption", "method": {"name": "r²SCAN+U by independent particles, moved to HSE06's gap, without excitons, local fields, phonons or spin–orbit coupling", "program": "dft", "known_error": "We have no test on magnets, and in our tests on 54 other crystals with direct gaps over 1.2 eV, it missed the refractive index measured below the gap by 3% on average."}, "notes": ["In a magnet one shift for all transitions is crude, and those within an ion's own shell, which colour many such crystals, are missing.", "The onsets share the error of HSE06's gap. In our tests on 44 magnetic insulators of 3d metals, HSE06 missed the measured gap, mostly an edge of absorption, by 0.7 eV on average, and was usually too wide.", "The remaining notes are on the crystal's structure and ground state.", "In our tests on five chlorides and bromides, the gap in r²SCAN with a U was up to 1.5 eV too narrow. We have tested no fluoride, whose gap may be several eV too narrow.", "r²SCAN+U can choose the wrong magnetic order, or give one to a crystal that really has none."], "values": {"refractive_index_at_long_wavelengths": 1.45, "electronic_permittivity": 2.1, "refractive_index_at_589_nm": 1.46, "refractive_index_at_589_nm_by_polarisation": {"along a": 1.45, "along b": 1.46, "along c": 1.47}, "birefringence_at_long_wavelengths": 0.021, "birefringence_at_589_nm": 0.023, "abbe_number": 89, "onset_of_direct_absorption_at_1_per_μm_eV": 5.91, "onset_above_band_gap_eV": 1.28, "onset_of_direct_absorption_at_10_per_μm_eV": 6.19, "direct_absorption_at_589_nm_per_μm": 0, "efficiency_of_an_ideal_solar_cell_0.5_μm_thick_by_direct_absorption_percent": 0.0}, "structure": {"cell": {"a": 5.348, "b": 7.901, "c": 6.491}, "sites": [["Be", "4c", 0, 0.3586, 0.25], ["V", "4a", 0, 0, 0], ["F", "8f", 0, 0.2554, 0.0534], ["F", "8g", 0.2443, 0.4737, 0.25]], "relaxed_in": "r²SCAN+U (U = 1 eV on V)", "starting_structure": "a calculated one from the Alexandria database"}, "ground_state": {"method": "r²SCAN+U", "program": "dft", "energy_above_hull_meV_per_atom": 33, "magnetic_order": "antiferromagnetic"}, "notes_on_the_results": {"notes": ["Every transition is moved up by 1.06 eV, which makes the least direct gap 4.63 eV, as in HSE06. That is also its band gap.", "The transition across r²SCAN+U's least direct gap is forbidden or nearly so: its Kane energy 2|p|²/m is under 0.01 eV. No transition at that point up to 3.0 eV higher has a mean Kane energy of 1 eV.", "Direct absorption that is under 1 per μm, but can still matter in a thick piece, begins at the least direct gap of 4.63 eV.", "Some polarisation reaches 1 per μm at 5.87 eV, and at 6.13 eV all of them do, a spread of 0.26 eV. By axis, it is first reached at 6.13 eV along a, 5.87 eV along b and 5.91 eV along c.", "Up to 12 eV, the mean ε₂, smoothed by 0.1 eV, has peaks of 0.42 at 6.2 eV and 2.1 at 11.1 eV."]}, "run_times": {"this_property": ["HSE06 single point with band energies (24 atoms, 24 k-points, bands at 4 k-points, spin-polarised): 41 s on 16 vCPUs (Intel Xeon).", "r²SCAN+U single point with independent-particle optics (24 atoms, 144 k-points, 72-point k-mesh for the optics, 170 bands, k·p interpolation between the k-points, spin-polarised): 66 s on 16 vCPUs (Intel Xeon).", "r²SCAN+U single point with independent-particle optics (24 atoms, 144 k-points, 1 k-point for the optics, 59 empty bands, spin-polarised): 28 s on 16 vCPUs (Intel Xeon).", "Together these used 36 vCPU-minutes."]}}